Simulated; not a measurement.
{"film": "amorphous In–Ga–Zn oxide (In:Ga:Zn = 2:3:1)", "defect": "one H in an oxygen vacancy", "method": "Plane-wave PAW DFT in VASP 6.6.1, with the potentials In_d, Ga_d_GW, Zn, O and H, at 450 eV, in a periodic amorphous cell of about 72 metal atoms, made self-consistent at the one k-point (¼, ¼, ¼). Each run begins with a rough one in PBEsol, which in a charged cell gives a BRMIX warning, as it starts from neutral atoms. Every run is a single point at a structure that r²SCAN relaxed in our DFT code, in a cell that a learned potential had quenched. A defect's structure is a minimum from a search about one site. It needn't be the lowest there, nor its charge the stable one. The cell has one defect for about 100 O, and a uniform background cancels any charge. Its O are matched to the perfect film's by the least movement, which also names any vacant site, and a distance from the defect is from the nearest of that site and its H. r²SCAN and LAK are meta-GGAs, and HSE06 is a screened hybrid. A quadrupole coupling, as NMR sees it, is C_Q = eQV_zz/h, where V_zz is the largest principal value in size of the electric field gradient at the nucleus, with the atoms at rest and no spin. η is that tensor's asymmetry, from 0 to 1, and near 1 the sign of C_Q means little. Q is 2.85783 for ²H, −25.58 for ¹⁷O, 772 for ¹¹⁵In, 107 for ⁷¹Ga and 122 for ⁶⁷Zn, in mb (Pyykkö, Mol. Phys. 116, 1328, 2018), the last good to 8%. The cores are frozen, so their polarisation is left out. The atoms described are any H, any hydroxyl's O, the nearest metal to any H on metal and, where electrons are trapped, the nearby metal or pair of metals whose spheres gain most s electrons in r²SCAN. Beside an H, those must also match the metals that hold the electrons in our DFT code. If that leaves no O or no metal, the most changed one is added, which is that within 4 Å whose 1s level the defect moves most, up or down. In, Ga and Zn count as bonded to O within 2.65, 2.35 and 2.5 Å, and to H within 2.45, 2.2 and 2.25, and H to O within 1.3.", "film's_making": "The film is modelled by 8 cubic, periodic and stoichiometric cells of 174 atoms, with no surface and no hydrogen of their own. A learned potential cooled each from a melt, at 10 K/ps from 1,900 to 700 K, at no pressure. r²SCAN relaxed the cells to zero pressure, though a cube keeps a shear stress of about 1 GPa, and aged them: it put a vacancy (neutral, and +2) or a proton at each O, or a hydride beside each metal atom, relaxed, undid that and relaxed again, and kept any form that was over 0.04 eV lower with no O–O or metal–metal bond. A wider search can still find lower ones. A sputtered or ALD film isn't made so, and its structure may differ.", "known_errors": "Against PySCF's r²SCAN with all electrons in 11 small molecules, the gradients at In, Ga and Zn were on average 10 to 12% too small with the usual potentials, and 2 to 4% with semicore ones, which free the next s and p shells. With either they were about 4% too small at O, and 3% too large at H. In four cells of amorphous InGaZnO₄, semicore potentials raised In's by 10%, Ga's by 9% and Zn's by 4%. No value here is corrected for that. In five defects' cells with the usual potentials, a cutoff of 600 eV or four k-points moved an element's in r²SCAN by under 1% on average. No larger cell was tried, and no second code has repeated a film.", "lab_check": "Against seven measured couplings of Zn, Ga and O in crystalline oxides and hydroxides, r²SCAN's median miss was 20%, which misses our bar of 15%, LAK's 20% and HSE06's 18%. r²SCAN's were 20 to 26% too small at three Ga, 43% at the one Zn, and up to 17% too large at three O. With semicore potentials, which we tried afterwards, its median miss was 18%. We found none at In or H, or in a film.", "series": "Quadrupole couplings: single H atoms in oxygen vacancies in amorphous In–Ga–Zn oxide (In:Ga:Zn = 2:3:1)", "cell": {"name": "cell 8, site 119", "atoms_with_no_defect": "In24 Ga36 Zn12 O102", "side_Å": 12.92, "film's_density_g/cm³": 5.81}, "charge": "−1", "hydrogen_is": "H on metal", "metals_about_the_vacant_site_in_the_perfect_film": "InGaZn", "atoms_within_4_Å_of_the_defect_or_described_below,_by_their_numbers_in_this_cell,_xyz_in_Å": "the vacant site: -0.02 0.55 0.43; H 173: 0.00 0.00 0.00; Zn 71: -1.50 -0.79 -0.12; In 20: 0.85 1.54 -0.74; Ga 48: 1.12 1.61 2.07; O 97: -0.68 -1.58 -1.83; O 120: -2.24 0.78 -1.26; O 131: 2.11 -1.77 -0.41; O 108: -1.95 -0.86 2.01; O 166: 1.55 -0.14 2.75; O 132: -0.07 -2.81 1.09; O 145: 0.15 1.25 -2.77; Ga 45: 0.88 -2.44 -1.66; In 19: 1.72 -1.94 1.70; O 111: -0.80 3.28 -0.89; O 149: -2.43 1.96 1.94; In 3: -2.61 2.44 -0.07; O 119: 2.67 0.79 -1.88; O 147: 0.10 2.27 3.54; O 72: 1.90 3.49 -0.27; Ga 31: -1.61 0.71 -3.16; O 125: -3.17 -1.74 -0.74; Ga 26: -1.30 -2.48 2.62; Ga 54: 3.64 -0.82 -0.96; Zn 63: 1.68 0.06 -3.52; Ga 42: -1.51 3.09 3.07", "about_this_form": ["In r²SCAN this form's highest filled level lies over the conduction edge or within 0.3 eV of it, so in a larger cell the band may take its electrons.", "Its H is bonded as at charge +1, and metals nearby trap the two further electrons. Except in Ga-rich films with no In, such forms nearly always lie over their site's form at +1 in HSE06, even with the Fermi level at the conduction edge.", "The film doesn't go back once this defect is undone, so its changes include a lasting rearrangement."], "nuclei": [{"nucleus": "²H of atom 173", "is": "an H on metal", "neighbours_(and_how_many_O_each_metal_has)": "Zn at 1.69 Å (4 O), In at 1.91 Å (4 O); nearest O at 2.51 and 2.69 Å", "C_Q_MHz": {"r²SCAN": 0.059, "LAK": 0.061, "HSE06": 0.062}, "η": {"r²SCAN": 0.27, "LAK": 0.27, "HSE06": 0.26}}, {"nucleus": "¹⁷O of atom 108", "is": "the most changed O within 4 Å", "neighbours_(and_how_many_O_each_metal_has)": "Ga at 1.85 Å (5 O), Ga at 1.89 Å (5 O), Zn at 2.18 Å (4 O)", "from_the_defect_Å": 2.87, "in_the_perfect_film": "Ga at 1.90 Å (5 O), Ga at 1.92 Å (5 O), Ga at 1.94 Å (5 O)", "moved_from_there_Å": 0.59, "in_the_perfect_film_in_r²SCAN": {"C_Q_MHz": 4.82, "η": 0.49}, "C_Q_MHz": {"r²SCAN": 6.12, "LAK": 5.75, "HSE06": 6.34}, "η": {"r²SCAN": 0.55, "LAK": 0.56, "HSE06": 0.57}}, {"nucleus": "⁶⁷Zn of atom 71", "is": "the nearest metal to an H on metal", "neighbours": "O at 2.02, 2.06, 2.08 and 2.18 Å; H at 1.69 Å; nearest metal In at 3.21 Å", "from_the_defect_Å": 1.69, "in_the_perfect_film": "O at 1.95, 1.97, 1.98 and 2.04 Å; nearest metal Ga at 3.11 Å", "moved_from_there_Å": 0.28, "in_the_perfect_film_in_r²SCAN": {"C_Q_MHz": -19.8, "η": 0.86}, "C_Q_MHz": {"r²SCAN": 17.4, "LAK": 18.1, "HSE06": 18.1}, "η": {"r²SCAN": 0.97, "LAK": 0.99, "HSE06": 0.99}}, {"nucleus": "⁷¹Ga of atom 48", "is": "a metal with a share of the trapped electrons", "neighbours": "O at 1.91, 1.92 and 2.09 Å; nearest metal In at 2.82 Å", "from_the_defect_Å": 2.26, "in_the_perfect_film": "O at 1.84, 1.88, 1.90, 1.94 and 2.31 Å; nearest metal Ga at 2.94 Å", "moved_from_there_Å": 1.67, "s_electrons_gained_in_r²SCAN": 0.23, "in_the_perfect_film_in_r²SCAN": {"C_Q_MHz": -11.7, "η": 0.58}, "C_Q_MHz": {"r²SCAN": -28.3, "LAK": -30.3, "HSE06": -29.4}, "η": {"r²SCAN": 0.79, "LAK": 0.74, "HSE06": 0.78}}, {"nucleus": "¹¹⁵In of atom 20", "is": "a metal with a share of the trapped electrons", "neighbours": "O at 2.17, 2.27, 2.27 and 2.40 Å; H at 1.91 Å; nearest metal Ga at 2.82 Å", "from_the_defect_Å": 1.77, "in_the_perfect_film": "O at 2.06, 2.08, 2.14, 2.20 and 2.32 Å; nearest metal Zn at 3.20 Å", "moved_from_there_Å": 0.34, "s_electrons_gained_in_r²SCAN": 0.05, "in_the_perfect_film_in_r²SCAN": {"C_Q_MHz": 178, "η": 0.93}, "C_Q_MHz": {"r²SCAN": 279, "LAK": 282, "HSE06": 294}, "η": {"r²SCAN": 0.3, "LAK": 0.34, "HSE06": 0.34}}], "other_atoms_within_4_Å": {"columns": "the atom (and its neighbours), its distance from the defect in Å, C_Q in MHz in the perfect film in r²SCAN, the same here in r²SCAN, LAK and HSE06, and η here in r²SCAN", "rows": ["O 97 (InGaZn) 2.51 3.54 -3.31 -3.14 -3.52 0.97", "O 120 (In2GaZn) 2.69 -2.70 -2.50 -2.42 -2.57 0.21", "O 131 (InGa2) 2.79 5.58 5.48 5.11 5.74 0.19", "O 166 (InGa2) 2.88 3.44 3.68 3.41 3.88 0.34", "O 132 (In2Ga) 3.02 3.46 3.50 3.29 3.63 0.56", "O 145 (InGaZn2) 3.04 -2.57 -2.58 -2.43 -2.72 0.71", "Ga 45 (4 O) 3.08 14.0 -16.1 -16.2 -16.8 0.88", "In 19 (5 O) 3.10 205 -161 -159 -169 0.94", "O 111 (In3Ga) 3.12 2.16 2.70 2.59 2.78 0.48", "O 149 (InGa2, was InGa3) 3.17 3.32 5.22 4.88 5.46 0.36", "In 3 (5 O) 3.24 123 139 137 146 0.88", "O 119 (InGa2Zn) 3.36 3.16 2.97 2.92 3.04 0.98", "O 147 (Ga3) 3.55 5.96 5.80 5.43 5.97 0.20", "O 72 (In3Zn) 3.58 -2.43 -2.07 -1.94 -2.24 0.24", "Ga 31 (5 O) 3.62 21.6 22.3 22.7 22.9 0.78", "O 125 (In3Zn) 3.69 3.09 -3.74 -3.52 -3.95 0.62", "Ga 26 (5 O) 3.84 -7.1 -11.5 -11.7 -12.3 0.69", "Ga 54 (5 O) 3.85 13.9 -12.2 -12.4 -12.8 0.82", "Zn 63 (4 O) 3.90 -23.3 -19.0 -19.2 -20.1 0.90", "Ga 42 (4 O) 3.95 -20.1 19.9 20.1 20.5 0.46"]}, "run_times": ["r²SCAN ground state, with core levels and field gradients, in VASP, 2 runs (174 atoms): 685 to 760 s each on 16 vCPUs (Intel Xeon).", "LAK ground state, with core levels and field gradients, in VASP (174 atoms): 840 s on 16 vCPUs (AMD EPYC).", "HSE06 ground state, with core levels and field gradients, in VASP (174 atoms): 3,324 s on 16 vCPUs (AMD EPYC)."]}